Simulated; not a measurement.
{"property": "capture of carriers at a defect's level", "host": "monoclinic HfO₂", "formula": "HfO2", "space_group": "P2_1/c", "defect": "C on a site of O next to Ta on a site of Hf", "symbol": "C_O–Ta_Hf", "level": "(+1/0)", "lies_on": "site 1 of O's 2 kinds (4 Hf at a mean 2.20 Å in the crystal)", "method": "Every value is calculated by DFT, and not measured, in our plane-wave PAW DFT code. Each is under its method's name: the screened hybrid HSE06; DD-r²SCAN, which is r²SCAN with a share of 1/ε∞ = 0.22 of unscreened exact exchange; the middle-range hybrid HISS; or plain r²SCAN, whose gap is too narrow. The cell has 144 sites, on r²SCAN's lattice, with one mean-value k-point and smooth cutoffs centred on 510 eV (HSE06 and HISS) and 540 eV (DD-r²SCAN and r²SCAN). Each charge's start came from a search of many sites, shapes and spins in r²SCAN and HSE06, on an earlier build. HSE06 relaxed those starts. To find two states that a downhill path joins, one charge's structure is then given the other charge and relaxed. Each method relaxed both states at those spins, and followed each along the line through the minima, with closed shells kept unpolarised. Lower electronic states were searched for at both minima's structures, and not at the other points. The points take a looser SCF tolerance than the default, which moved a test's energy by under 0.2 meV. Where the carrier leaves its orbital on the defect, the difference of the two curves is extended as a straight line. Levels have Kumagai and Oba's correction (Phys. Rev. B 89, 195205), and count from that method's own band edges. The ions beyond the cell are added, as a second vibration that a point charge displaces, to the relaxation energies, Huang–Rhys factors, light, barriers and cross-sections. Cross-sections follow Alkauskas, Yan and Van de Walle (Phys. Rev. B 90, 075202), on each method's anharmonic curves. All take HSE06's electron–phonon coupling with the bands within 26 meV of the edge, uncorrected for the cell's charge, and a point charge's Sommerfeld factor at HSE06's harmonic mean mass. That analysis is by our own code. There is no spin–orbit coupling, dispersion term, vibrational entropy or narrowing of the gap by vibrations.", "lab_check": {"result": "This kind missed most of the marks that were set before it was compared with measurements. Only its levels passed. The figures are HSE06's, mostly for Si, Ge and GaN, and no gate oxide or silicon nitride was checked.", "levels": "Passed in HSE06 and DD-r²SCAN, and missed in the other two. 55 of 57 were found, and missed by 0.13 eV on average (10% of the gap), and by up to 0.67. DD-r²SCAN's missed by 0.13, HISS's by 0.18 and r²SCAN's by 0.28. Differences within a host missed by 0.14 eV, which is 90% of their mean size, though those over 0.2 eV had the right sign in 93% of pairs. The only three in oxides (Ga₂O₃ and ZnO) were all about 0.4 eV too shallow (34 to 71% of their depth). HSE06's gaps of GaN and AlN are 8% too narrow, and the other hybrids' 5 to 16% too wide. Oxides' gaps may be further off.", "relaxation_energies": "Missed. 20 were too large by 0.17 eV on average (53% of the measured mean), as an offset and not a factor, and the other hybrids' were larger still. In GaN about 0.07 eV of that comes from how the measured ones are defined. Changes within a host were good to 28%, and those over 0.1 eV had the right sign in 96% of pairs. Ten phonon energies were 37% too low, largely as they leave out the ions beyond the cell.", "light": "Missed. All 16 energies were too low, by 0.45 eV on average (17%; DD-r²SCAN's missed by 12% and HISS's by 11%) and by up to 1.3 in ZnO, though changes over 0.2 eV within a host all had the right sign. Ten widths in GaN were within 11% on average, but their order was unreliable.", "cross_sections": "Missed badly. 30 of 44 got a value. The 16 that release under three times their relaxation energy were off by a median factor of 10, and by up to 10⁵. The other 14 were off by a median factor of about 6,000, and by up to 10¹⁰ or more, nearly all too low, as were all 7 at attractive centres.", "barriers": "Missed. The cross-sections' own had a value for only 11, which missed by 0.02 eV on average, or as much as their size. Of the 16 classical barriers on the curves, 8 were under 0.1 eV, and the rest were 0.12 to 2.3 eV. So a high barrier or a small cross-section here doesn't show that the real capture is slow."}, "known_error": "A random sample, of 69 levels of 25 defects, was repeated in HSE06 in a cell about twice as large, at one k-point. In gaps over 2 eV the levels moved by 0.3% of the gap on average, the relaxation energies by 1.5% of their mean and the barriers by 5% of theirs. In narrower gaps those were 1.3%, 7% and 27%, the last mostly in a few cases. Cross-sections typically moved under twofold, but at worst by over 10⁵ (in Ge). By the later, fuller set of those repeats, about one in nine distances between the minima, and one in seven Huang–Rhys factors, moved by 10% or more. Searching 26 crossings in all coordinates changed their barriers by about 20% of their mean, and lowered 5 by over 0.1 eV. In a small cell, VASP's HSE06 repeated 172 sums of the two relaxation energies to 0.3% of their mean in the wider gaps, and to 0.5% in the narrower. In one more it ended in another electronic state, and was 55% higher. A barrier that rests on an extended curve is rough. Searching 61 defects again, with three times the random moves, found a lower state at 7 of their 183 stable charges (4%).", "definitions": "Q is the mass-weighted distance along the straight line from the higher charge's minimum (x = 0) to the lower's (x = 1). A charge's relaxation energy is its energy at the other's structure above its own minimum. Its phonon energy is from the cell's curvature along Q about that minimum, and its Huang–Rhys factor counts the phonons in its relaxation. A barrier on the curves is the least classical energy at which the two states meet, with the carrier at its band's edge. Tunnelling or a crossing off the line can make a real activation energy far lower, and a repulsive centre's field adds to it. Marcus's is (released − λ)²/4λ, for the mean relaxation energy λ, where the two are within twofold. A capture is inverted if it releases more than the final charge's relaxation energy. Light's energies are vertical ones, between the level and that band's edge. They're given where they lie in the gap and both charges keep the carrier on the defect, and don't show that it glows. A width is at half height, for a Gaussian. It takes one vibration along the line for all those in the cell, and so is narrower than they would give wherever soft and stiff ones both take part. A cross-section is for direct capture by many phonons alone, into one final structure, and is the coefficient over √(3kT/m), with the density-of-states mass. It leaves out capture through excited or hydrogen-like states, other vibrations, Auger capture and light, so a real one can be far larger. The carrier is taken to be in its band, though many oxides trap holes by themselves. A host's atom between the sites, with an empty site beside it, has sometimes just swung aside by about 1 Å, with its bonds whole. A small v is a vacancy.", "notes_with_values_in_HSE06_unless_they_name_another_method": ["In this host HSE06 traps a hole with no defect, about 0.11 eV from its band's edge. So a defect binds one only by as much as its level is deeper than that.", "Some of these results are doubtful; see the notes after them."], "band_gap_eV": {"HSE06": 5.72, "DD-r²SCAN": 6.58, "HISS": 6.58, "r²SCAN": 4.59}, "level_above_valence_band_eV": {"HSE06": 2.29, "DD-r²SCAN": 2.56, "HISS": 2.77, "r²SCAN": 1.36}, "distance_between_the_minima_u½Å": {"HSE06": 5.6, "DD-r²SCAN": 5.49, "HISS": 5.54, "r²SCAN": 5.42}, "longest_move_of_an_atom_Å": {"HSE06": 0.57, "DD-r²SCAN": 0.55, "HISS": 0.58, "r²SCAN": 0.52}, "part_of_each_relaxation_energy_from_ions_beyond_the_cell_eV": 0.28, "states": [{"charge": 1, "net_spin_μB": 0, "structure_in_HSE06": "One C lies 0.42 Å from a 4-fold site of O, with 1 O at 1.63 Å, 1 Ta at 2.01 Å and 3 Hf at 2.28 to 2.52 Å. One Ta lies on a 7-fold site of Hf, with 6 O at 1.96 to 2.20 Å and 1 C at 2.01 Å. Those two atoms are 2.01 Å apart.", "relaxation_energy_eV": {"HSE06": 1.59, "DD-r²SCAN": 1.57, "HISS": 1.68, "r²SCAN": 1.28}, "phonon_energy_meV": {"HSE06": 35, "DD-r²SCAN": 34, "HISS": 36, "r²SCAN": 30}, "Huang_Rhys_factor": {"HSE06": 41.0, "DD-r²SCAN": 41.0, "HISS": 42.0, "r²SCAN": 36.0}}, {"charge": 0, "net_spin_μB": 1, "structure_in_HSE06": "One C lies on a 4-fold site of O, with 1 Ta at 2.03 Å, 3 Hf at 2.25 to 2.34 Å and 7 O at 2.53 to 2.90 Å. One Ta lies on a 7-fold site of Hf, with 6 O at 1.95 to 2.26 Å and 1 C at 2.03 Å. Those two atoms are 2.03 Å apart.", "relaxation_energy_eV": {"HSE06": 3.13, "DD-r²SCAN": 3.33, "HISS": 3.46, "r²SCAN": 2.97}, "phonon_energy_meV": {"HSE06": 31, "DD-r²SCAN": 32, "HISS": 33, "r²SCAN": 30}, "Huang_Rhys_factor": {"HSE06": 96.0, "DD-r²SCAN": 100.0, "HISS": 100.0, "r²SCAN": 92.0}}], "electron_capture": {"reaction": "C_O–Ta_Hf(+1) + e⁻ → C_O–Ta_Hf(0)", "centre": "attractive", "energy_released_eV": {"HSE06": 3.43, "DD-r²SCAN": 4.02, "HISS": 3.8, "r²SCAN": 3.22}, "barrier_rests_on_an_extended_curve_in": "HSE06, DD-r²SCAN, HISS and r²SCAN", "barrier_on_the_curves_eV": {"HSE06": 0.0, "DD-r²SCAN": 0.04, "HISS": 0.0, "r²SCAN": 0.0}, "Marcus's_barrier_eV": {"HSE06": 0.12}, "emitted_light_eV": {"HSE06": 0.3, "DD-r²SCAN": 0.7, "HISS": 0.34, "r²SCAN": 0.25}, "absorbed_light_that_frees_the_carrier_eV": {"HSE06": 5.02, "DD-r²SCAN": 5.6, "HISS": 5.48, "r²SCAN": 4.5}, "doubts_on_the_cross_section": "A value over 2.7e-14 cm² passes what s-wave scattering allows at 300 K, so it only shows that the capture is very fast.", "direct_multiphonon_cross_section_at_300_K_cm²": {"HSE06": 1.2e-13, "DD-r²SCAN": 3.9e-14, "HISS": 1.1e-13, "r²SCAN": 1.1e-13}, "its_range_among_the_hybrids_in_decades": 0.5, "in_HSE06": {"coupling_eV_per_u½Å": 0.015, "coupling_taken_at": "C_O–Ta_Hf(0)", "Sommerfeld_factor_at_300_K": 10.0, "coefficient_at_300_K_cm³_per_s": 1.1e-06, "cross_section_cm²": {"150 K": 2.7e-13, "450 K": 7.2e-14}, "its_activation_energy_near_300_K_eV": -0.03}}, "hole_capture": {"reaction": "C_O–Ta_Hf(0) + h⁺ → C_O–Ta_Hf(+1)", "centre": "neutral", "energy_released_eV": {"HSE06": 2.29, "DD-r²SCAN": 2.56, "HISS": 2.77, "r²SCAN": 1.36}, "barrier_on_the_curves_eV": {"DD-r²SCAN": "not found, as the level stops moving", "HISS": "not found, as the level stops moving", "r²SCAN": 0.0}, "Marcus's_barrier_eV": {"HSE06": 0.0}, "emitted_light_eV": {"HSE06": 0.7, "DD-r²SCAN": 0.98, "HISS": 1.1, "r²SCAN": 0.08}, "its_width_at_0_K_eV": {"HSE06": 0.41, "DD-r²SCAN": 0.41, "HISS": 0.41}, "absorbed_light_that_frees_the_carrier_eV": {"HSE06": 5.42, "DD-r²SCAN": 5.89, "HISS": 6.24, "r²SCAN": 4.33}, "doubts_on_the_cross_section": "In HSE06 the curves cross close to the minimum at which the coupling was taken, where a coupling that is linear in the move vanishes, so the cross-section may be off tenfold or more, mostly by being too small. With the coupling at C_O–Ta_Hf(+1) instead, HSE06 gives 5.5e-17 cm², though that coupling may be another orbital's.", "direct_multiphonon_cross_section_at_300_K_cm²": {"HSE06": 7.7e-19}, "in_HSE06": {"coupling_eV_per_u½Å": 0.011, "coupling_taken_at": "C_O–Ta_Hf(0)", "Sommerfeld_factor_at_300_K": 1.0, "coefficient_at_300_K_cm³_per_s": 5.1e-12, "cross_section_cm²": {"150 K": 4.8e-19, "450 K": 1.5e-18}, "its_activation_energy_near_300_K_eV": 0.03}}, "agreement_between_methods": {"the_level_lies": {"in the gap's lower half": "HSE06, DD-r²SCAN, HISS and r²SCAN"}, "the_lower_barrier_on_the_curves_is": {"the electron's": "HSE06", "neither, within 0.05 eV or both too high": "r²SCAN"}, "the_electron's_capture_is": {"inverted": "HSE06, DD-r²SCAN, HISS and r²SCAN"}, "the_hole's_capture_is": {"inverted": "HSE06, DD-r²SCAN, HISS and r²SCAN"}, "range_of_λ_among_the_hybrids_as_percent_of_its_mean": 8}, "atoms_in_HSE06": {"orbital_that_takes_the_carrier": "By Löwdin's projections at x = 0.4 and one k-point, which can make like atoms differ, it has 46% on C1 (mostly p), 15% on O1 (mostly p), 7% on Hf2 (mostly d) and 5% on Hf3 (mostly d), and 1% on the half of the atoms that is furthest from the defect.", "bonds_and_near_distances_that_change_most_Å_from_+1_to_0": ["O1–C1 1.626 → 2.529", "Hf5–O1 2.838 → 2.240", "Hf3–C1 2.515 → 2.284", "Hf4–O1 2.304 → 2.146", "Hf2–C1 2.368 → 2.247", "O1–Ta1 2.128 → 2.215"], "columns": "atom | place at x = 0, in Å from the defect's middle | move to x = 1, in Å | moments at x = 0 and 1, in μB | Bader charges likewise", "nearest_atoms": ["C1 | -0.35 -0.53 -0.78 | 0.10 -0.33 0.08 | 0.00 0.53 | -1.09 -1.51", "Ta1 | 0.35 0.53 0.78 | -0.08 0.03 -0.14 | 0.00 0.03 | 2.90 2.89", "O1 | -0.64 1.04 -1.04 | -0.21 0.53 0.05 | 0.00 0.06 | -1.20 -1.38", "O2 | 1.98 -0.54 0.96 | -0.03 0.02 -0.05 | 0.00 0.01 | -1.33 -1.33", "O3 | 1.40 2.00 -0.01 | 0.02 -0.02 -0.06 | 0.00 0.00 | -1.33 -1.33", "O4 | -1.22 1.64 1.55 | -0.04 -0.03 0.02 | 0.00 0.00 | -1.40 -1.39", "O5 | 1.01 1.12 2.65 | -0.02 0.03 -0.11 | 0.00 0.00 | -1.35 -1.35", "O6 | -0.77 -0.99 1.88 | -0.01 0.00 -0.01 | 0.00 0.03 | -1.40 -1.39", "Hf1 | -1.62 -0.01 -2.60 | 0.09 0.08 0.18 | 0.00 0.12 | 2.70 2.71", "Hf2 | -1.95 -1.99 0.18 | 0.01 -0.05 0.02 | 0.00 0.06 | 2.71 2.68", "Hf3 | 0.72 -2.44 -2.02 | -0.03 -0.05 0.02 | 0.00 0.04 | 2.73 2.70", "O7 | -2.73 -1.45 -1.74 | 0.01 0.04 0.04 | 0.00 0.01 | -1.36 -1.36", "Hf4 | 0.74 2.63 -1.99 | -0.04 0.04 -0.01 | 0.00 0.00 | 2.78 2.77", "Hf5 | -2.03 3.15 0.26 | 0.07 -0.04 -0.06 | 0.00 0.00 | 2.74 2.77"]}, "curves_in_HSE06": {"columns": "x | Q in u½Å | the cell's energy in eV above its own minimum, of C_O–Ta_Hf(+1) | of C_O–Ta_Hf(0). Brackets mark a point that the curve leaves out, as one charge's electrons are changing their state there or before it, and a dash one that wasn't obtained.", "points": ["-0.51 | -2.88 | 2.690 | –", "-0.42 | -2.34 | 1.469 | –", "-0.31 | -1.71 | 0.633 | –", "-0.23 | -1.28 | 0.310 | (3.534)", "0.00 | 0.00 | 0.000 | (2.850)", "0.20 | 1.12 | 0.123 | 1.983", "0.40 | 2.24 | 0.382 | 1.141", "0.60 | 3.36 | 0.683 | 0.515", "0.80 | 4.48 | 0.987 | 0.133", "1.00 | 5.60 | 1.304 | 0.000", "1.21 | 6.77 | 1.727 | 0.162", "1.39 | 7.81 | 2.336 | 0.629", "1.57 | 8.81 | 3.234 | 1.433", "1.74 | 9.77 | 4.508 | 2.640"]}, "host_crystal": {"primitive_cell_Å": ["5.1136 0.0000 -0.0068", "0.0000 5.1816 0.0000", "-0.8647 0.0000 5.2237"], "supercell_matrix": [[-1, 2, -1], [1, 2, 1], [2, -1, -1]], "nearest_image_Å": 12.4, "means_over_directions_in_r²SCAN": {"optical_permittivity": 4.55, "static_permittivity": 17.6, "mean_longitudinal_optical_phonon_meV": 83}, "masses_of_one_band_and_valley_in_HSE06": {"electron": {"density_of_states": 1.6, "harmonic_mean": 1.3}, "hole": {"density_of_states": 3.1, "harmonic_mean": 2.7}}}, "notes_on_the_results": {"notes_with_values_in_HSE06_unless_they_name_another_method": ["This C_O–Ta_Hf(+1) lies 0.36 eV above the lowest that was found at that charge, and so is metastable. The level between the two charges' lowest states is at 2.65 eV from the valence band's edge.", "C_O–Ta_Hf(+1) is never the lowest charge (a negative U), by at least 0.04 eV: +2 and -1 are equal at 2.66 eV from the valence band's edge, though their lowest states and its own aren't all on one kind of site.", "At the other charge's structure C_O–Ta_Hf(+1) has a lower electronic state than the one whose values are given: by 0.52 eV in HSE06 (net spin 2 μB), 0.54 eV in DD-r²SCAN (net spin 0 μB), 0.69 eV in HISS (net spin 2 μB) and 0.47 eV in r²SCAN (net spin 2 μB).", "C_O–Ta_Hf(0) is never the lowest charge (a negative U), by at least 0.03 eV: +2 and -1 are equal at 2.66 eV from the valence band's edge, though their lowest states and its own aren't all on one kind of site.", "In HSE06, DD-r²SCAN, HISS and r²SCAN the carrier changes its orbital on the defect between the minima. The curves keep to one orbital, so barriers beyond that change are less sure.", "In DD-r²SCAN and HISS the level stops moving along the line before it reaches the valence band. An excited state, which an extended curve may follow, or other motions could still take it there, so this doesn't show that holes are captured slowly."]}, "run_times": ["HSE06 relaxation and search for lower electronic states in our DFT code, 4 runs (144 atoms): 31 to 59 s each on one H100.", "HSE06 in our DFT code: both charges' relaxations, the points of both curves, and the searches for lower electronic states (144 atoms): 399 s on one H100.", "HSE06 relaxation of the perfect supercell, and band edges in the primitive cell, in our DFT code (144 atoms): 19 s on one H200.", "HSE06 electron–phonon couplings with the band edges in our DFT code (144 atoms): 169 s on one H100.", "DD-r²SCAN in our DFT code: both charges' relaxations, the points of both curves, and the searches for lower electronic states (144 atoms): 355 s on one H100.", "DD-r²SCAN relaxation of the perfect supercell, and band edges in the primitive cell, in our DFT code (144 atoms): 17 s on one H200.", "HISS in our DFT code: both charges' relaxations, the points of both curves, and the searches for lower electronic states (144 atoms): 369 s on one H100.", "HISS relaxation of the perfect supercell, and band edges in the primitive cell, in our DFT code (144 atoms): 49 s on one H200.", "r²SCAN in our DFT code: both charges' relaxations, the points of both curves, and the searches for lower electronic states (144 atoms): 1,852 s on 32 vCPUs (AMD EPYC 9755).", "r²SCAN relaxation of the perfect supercell, and band edges in the primitive cell, in our DFT code (144 atoms): 20 s on 32 vCPUs (AMD EPYC)."]}